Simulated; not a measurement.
{"formula": "La5Bi3Br", "space_group": "P6_3/mcm", "property": "orbital make-up of the electronic states", "method": {"name": "r²SCAN+rVV10, with Löwdin's projections of the states", "program": "our DFT code", "known_error": "In our tests on 61 crystals, our DFT code and VASP agreed within 0.05 eV on a centre and 1 point on a share nine times in ten, but another choice of orbitals often changes a share by 10 to 60% of itself, and typically moves a centre by 0.1 eV, or by 0.3 for an early metal's d and 0.7 for a metal's p."}, "notes": ["Our DFT code projects the states on free atoms' orbitals, made orthogonal by Löwdin's method, and our own script averages over energy, so counts and shares are approximate.", "A shell's centre is the mean energy of the middle 80% of its filled states, over all its element's atoms, and its marks are the means around their 10% and 90% points. Its count includes its share of the bonds, so a formally empty shell has one too.", "Energies are from the Fermi level, and states are counted down to −12 eV, or −17 for La 5d, Bi 6s, Bi 6p and Br 4p. A shell may have gaps between its marks, so its centre is a mean and needn't be a level. Weight in a distant band can pull a mark far out, and the centre too.", "Densities of states are of both spins, and are converged to about 5%, except beside narrow peaks and in dips. Those at the Fermi level are averaged over about 0.1 eV, so beside a steep edge they take in its tail.", "The rest of the states lies in shells that aren't named, such as most elements' outer s, or in no orbital, as between the atoms. Most metals' empty p shells aren't projected on, so their neighbours' counts and shares take in part of that weight.", "The d shell of La is wide enough to take in part of the neighbours' states, so its weight in the filled states and at the Fermi level can be too high.", "The f shell of La is empty in the free atom, so its count is mixed in from other states, and its weight in the filled states and at the Fermi level depends much on the projection.", "These states are calculated without spin–orbit coupling, which would split Bi 6p and Br 4p."], "caution": "The crystal's structure or ground state is in some doubt; see the notes after the results.", "values": {"filled_shells": {"La 5d": {"electrons_per_atom": 2.2, "centre_eV": -1.86, "lower_mark_eV": -6.5, "upper_mark_eV": -0.2}, "La 4f": {"electrons_per_atom": 0.1, "centre_eV": -1.7, "lower_mark_eV": -5.0, "upper_mark_eV": -0.2}, "Bi 6s": {"electrons_per_atom": 1.6, "centre_eV": -10.92, "lower_mark_eV": -11.2, "upper_mark_eV": -10.7}, "Bi 6p": {"electrons_per_atom": 3.5, "centre_eV": -2.52, "lower_mark_eV": -3.4, "upper_mark_eV": -1.7}, "Br 4p": {"electrons_per_atom": 5.2, "centre_eV": -6.27, "lower_mark_eV": -7.0, "upper_mark_eV": -4.8}}, "states_at_the_fermi_level_per_eV_per_atom": 0.54, "mean_states_per_eV_per_atom_in_ranges_from_the_fermi_level": {"−1.5 to 0 eV": 0.4, "−0.3 to 0 eV": 0.77, "0 to 0.3 eV": 0.55, "0 to 1.5 eV": 1.35}, "shares_at_the_fermi_level_percent": {"La 5d": 80, "La 4f": 9, "Bi 6p": 5, "the rest": 5}, "states_at_the_fermi_level_per_eV_per_atom_of_its_element": {"La 5d": 0.77, "La 4f": 0.084, "Bi 6s": 0.005, "Bi 6p": 0.079, "Br 4p": 0.02}}, "structure": {"cell": {"a": 9.781, "c": 6.806}, "sites": [["La", "4d", "1/3", "2/3", 0], ["La", "6g", 0.2736, 0, 0.25], ["Bi", "6g", 0.6179, 0, 0.25], ["Br", "2b", 0, 0, 0]], "relaxed_in": "r²SCAN+rVV10", "starting_structure": "a measured one from the Crystallography Open Database"}, "ground_state": {"method": "r²SCAN+rVV10", "program": "our DFT code", "energy_above_hull_meV_per_atom": 0, "magnetic_order": "antiferromagnetic", "kind_of_order_is_decided_in_this_method": false}, "notes_on_the_results": {"notes": ["Within 1.5 eV of the Fermi level the density of states, per eV and atom and averaged over about 0.1 eV, is highest (5.45) at the upper end of that range. Within 1.5 eV of the Fermi level it is lowest (0.024) at −1.05 eV.", "The remaining notes are on the crystal's structure and ground state.", "The magnetic order is undecided, since the lowest states are too close to rank with confidence. Only some starts reach its moments, and DFT often gives such a metal moments that the real one lacks, so this one's may not be real."]}, "run_times": {"this_property": ["Our DFT code, r²SCAN+rVV10 single point with density of states (18 atoms, 5×5×5 k-mesh, 640-point k-mesh for the density of states, spin-polarised): 3.9 min on 16 vCPUs (AMD EPYC)."]}}